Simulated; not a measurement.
{"formula": "Cs2MoO2F4", "space_group": "Cmc2_1", "property": "spin–orbit splittings at the band edges", "method": {"name": "r²SCAN with spin–orbit coupling", "program": "dft", "known_error": "In our tests on 11 semiconductors with no atom heavier than tellurium, r²SCAN's split-off energies were typically 5% under the measured ones (in Carrier and Wei, arXiv:cond-mat/0403409), while its gaps are usually too narrow, and its spin splittings have had only one test against measurement (Sakano et al., arXiv:1205.3005)."}, "notes": ["The bands, and so the gap, were made self-consistent with spin–orbit coupling, with no atom moved.", "Coordinates of k are in the reciprocal axes of the conventional cell.", "The remaining notes are on the crystal's structure and ground state.", "In a wide-gap oxide of Ti, V, Nb, Ta, Mo or W, the gap in r²SCAN is typically 0 to 15% below the measured edge of absorption, by our tests."], "values": {"r²SCAN_gap_without_the_coupling_eV": 4.02, "r²SCAN_gap_with_the_coupling_eV": 4.01, "valence_top_at": "zone-boundary point k = (0, 0, 0.5)", "conduction_bottom_at": "near k = (0.46, 0.04, 0.04)", "valence_spin_splitting_meV": 0, "conduction_spin_splitting_meV": 5}, "structure": {"cell": {"a": 6.25, "b": 14.85, "c": 7.375}, "sites": [["Cs", "4a", 0, 0.0487, 0], ["Cs", "4a", 0, 0.2729, 0.4956], ["Mo", "4a", 0, 0.386, 0.9814], ["O", "8b", 0.2144, 0.3821, 0.835], ["F", "4a", 0, 0.2558, 0.0235], ["F", "4a", 0, 0.4873, 0.5218], ["F", "8b", 0.2118, 0.3829, 0.1938]], "relaxed_in": "r²SCAN", "starting_structure": "a guess, made by putting other elements into another crystal's structure, and relaxing or resizing it with learned potentials"}, "ground_state": {"method": "r²SCAN", "program": "dft", "energy_above_hull_meV_per_atom": 0, "magnetic_order": "none"}, "notes_on_the_results": {"notes": ["Without the coupling, neither edge is a threefold level that lies clear of the other bands, so no split-off energy is given.", "Spins at the valence edge: the band's two branches lie within 1 meV of each other. At the zone-boundary point k = (0, 0, 0.5) the level is fourfold, or nearly, so no one linear coefficient describes it.", "Spins at the conduction edge: the band's two branches lie 5.2 meV apart. The edge is a valley away from the k-points at which time reversal makes them meet, so it has no linear coefficient."]}, "run_times": {"this_property": ["r²SCAN+SOC single point with band energies (18 atoms, 36 k-points, with a search for the band edges over many further k-points): 99 s on 16 vCPUs (Intel Xeon)."]}}